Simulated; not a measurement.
{"formula": "SrSnS3", "space_group": "Pnma", "property": "point defect", "of": {"defect": "Li on Sr's site"}, "method": {"name": "r²SCAN supercell at one k-point, searched from several starting structures in PBEsol, corrected for its size, and set against HSE06's band edges", "program": "VASP 6.6.1, with our DFT code for the band edges and the permittivity, and pydefect 0.10.1 for the correction", "known_error": "Twenty-four acceptors' levels were 0.26 eV from measured ones on average, and mostly too deep; formation energies were 0.5 eV off for Schottky and Frenkel pairs, nearly all in halides, and a like calculation of neutral oxygen vacancies was 0.8 eV off."}, "notes": ["Charges from +1 to −1 were calculated, in a supercell of 80 atoms whose images lie 11.4 Å apart. There, at one mean-value k-point, away from Γ, VASP relaxed nine defect structures with PBEsol, and then, with r²SCAN, the best at each charge that the defect held. A relaxation stops, often at its first step in the second functional, once it is predicted to gain under 4 meV more in the first or 8 meV in the second, and that gain is counted. One that runs out of steps may have up to 50 meV left. The size correction (after Kumagai and Oba) uses a static permittivity of 14 to 20 by axis.", "This Li has no valence electron left to give once the defect's charge is −1, so at +1 the further holes are on the host's atoms. Only the nearest neighbours are listed, so longer bonds may be left out.", "The remaining notes are on the crystal's structure and ground state.", "The gap in r²SCAN is typically 20 to 30% too narrow, by our tests."], "caution": "Some of these results are doubtful; see the notes after them.", "values": {"host_band_gap_eV": 1.61, "stable_charges": [1, -1], "further_charges_may_be_stable": true, "transition_levels": [{"charges": "+1/-1", "above_valence_band_eV": 0.31, "below_conduction_band_eV": 1.3}], "formation_energy_with_fermi_level_at_valence_band_top_eV": {"+1": 1.15, "-1": 1.77}, "formation_energy_with_fermi_level_in_mid_gap_eV": 0.96, "growth_for_these_energies": {"favours_the_defect": "most", "chemical_potentials_from_elements_at_0_K_eV": {"Li": -2.38, "Sr": -4.86}, "in_equilibrium_with": ["solid SnS₂ from the Materials Project", "solid Sr₂SnS₄ (structure by analogy)", "solid Sr₂SnS₅ (structure by analogy)", "solid Li₂SrSnS₄"]}}, "structure": {"cell": {"a": 8.336, "b": 3.888, "c": 14.179}, "sites": [["Sr", "4c", 0.0754, 0.25, 0.1769], ["Sn", "4c", 0.3278, 0.25, 0.9422], ["S", "4c", 0.2039, 0.25, 0.785], ["S", "4c", 0.3472, 0.25, 0.5047], ["S", "4c", 0.4737, 0.25, 0.1043]], "relaxed_in": "r²SCAN", "starting_structure": "a calculated one from the Materials Project"}, "ground_state": {"method": "r²SCAN", "program": "our DFT code", "energy_above_hull_meV_per_atom": 4, "magnetic_order": "none"}, "notes_on_the_results": {"notes": ["Aligned by the mean electrostatic potential, HSE06's valence-band top lies 0.36 eV below r²SCAN's, and its conduction-band bottom 0.12 eV above r²SCAN's, whose gap is 1.12 eV with the supercell's settings. These values leave out spin–orbit coupling, which hardly changes the ground state's gap. Unless it is said below, a deep level stays put while those edges move, so its depth changes by that edge's shift.", "The level (+1/−1) is where those two charges cross, but the charge 0 may be stable between them, since the search for a trapped hole found only one that has at most a quarter of its orbital on any one atom, and whose depth this method can't give. The charge of +1 may not be stable at all, since the state at a charge of 0 may lie lower.", "At a charge of −1, it has 4 S at 2.43 to 3.16 Å, where Sr had 9 S at 3.08 to 3.48 Å (of which 5 S are now 3.61 to 4.57 Å away), and lies 1.1 Å off the site. At a charge of +1, it has 5 S at 2.43 to 3.33 Å, where Sr had 9 S at 3.08 to 3.48 Å (of which 4 S are now 3.57 to 4.48 Å away), and lies 1.3 Å off the site, and 2 S atoms have moved 0.9 Å towards the defect's site, and two S have formed a bond of 2.10 Å.", "These energies put the crystal 4 meV per atom above its competing phases of other formulas, which is within the functional's error, so it is taken as level with them, which narrows the chemical potentials' range or fixes them.", "These further numbers aren't settled. A state at a charge of 0 isn't counted, since a carrier might trap itself more deeply. If it is counted, then by r²SCAN's own states, at +1, 0 and −1, the metastable (0/−1) lies 0.05 eV above the valence-band top. A carrier in a wide orbital is counted from its band edge there, and moves with it from r²SCAN to HSE06. The energy of a hole in a wide orbital depends on the cell. At its one k-point, the perfect crystal's highest filled level lies 0.08 eV below the valence-band top. At a charge of 0 the search for a trapped hole found one that is bound by 0.34 eV, but only 15% of it lies on its leading atom. The distortion that traps the hole costs 0.29 eV, so that its light would peak at 0.98 eV."]}, "run_times": {"this_property": ["Our DFT code, r²SCAN single point (20 atoms, 24 k-points): 17 s on 4 vCPUs (AMD EPYC).", "Our DFT code, HSE06 single point with band energies (20 atoms, 32 k-points, bands at 4 k-points): 2.6 min on 32 vCPUs (AMD EPYC).", "Our DFT code, r²SCAN single point with band energies (20 atoms, 42 k-points, bands at 4 k-points): 23 s on 4 vCPUs (AMD EPYC).", "Our DFT code, r²SCAN DFPT Γ-point phonons, permittivity and Born charges with their ground state (20 atoms, 60 k-points, further k-points of its own for the field's response): 1.7 min on 16 vCPUs (AMD EPYC).", "pydefect, finite-size charge corrections, 16 runs: 2 to 4 s each on 4 vCPUs, summing to 41 s.", "Its runs, timed or not, include those on the perfect crystal, and any on an element, but not those behind its hull of competing phases."]}}